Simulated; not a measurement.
{"formula": "K3Ta2AsSe11", "space_group": "Cc", "property": "the paramagnet's gap, local moments and mass enhancement, from its d electrons' repulsion", "method": {"name": "DFT+DMFT, starting from the crystal as relaxed in r²SCAN+rVV10", "program": "w2dynamics 1.1.5; Quantum ESPRESSO 7.5; TRIQS 4.0.2", "settings": {"double_counting": "fixed", "kelvin": 600, "anion_u": true}, "run_in": "r²SCAN+DMFT at 600 K with a fixed double counting", "by_quantity": ["band gap: r²SCAN+DMFT at 600 K with a fixed double counting, paramagnetic"], "in_general": "Dynamical mean-field theory solves open d shells' density–density repulsion by quantum Monte Carlo, without magnetic order, spin–orbit coupling or correlations between atoms. It starts from DFT, with a fixed U lowering anions' p levels. U is from linear response (±0.5 eV), and J 70% of the atom's. Gaps are mostly within 1 eV of measurement (Fe₂O₃'s is nearly doubled), γ within about threefold. Some Mott insulators stay metallic. Its bands are r²SCAN's, or PBEsol's if that loop fails, lets a d count run away or loses a high spin. In our tests its gaps on r²SCAN's and PBEsol's bands differed by up to about 0.8 eV, either way. On r²SCAN's its γ was lower in 9 of 10 metals, typically by 15%, and so further below measurement in 8. On r²SCAN's bands over a third of the high-spin oxides of Mn, Fe and Co didn't settle, and so got no values. On PBEsol's, the fluoride MnF₂'s gap is 2 to 4 eV too narrow. Quantum ESPRESSO gives the bands and U. TRIQS gives the orbitals and lattice sums, and w2dynamics the Monte Carlo, which TRIQS repeats. Our own scripts run the loop, fit the self-energy, and derive gaps, masses and γ.", "caveats": ["A broad band may give none, though it holds many states. The gap is found from a self-energy that is continued from imaginary frequencies, so gaps that differ by under about 0.4 eV may differ only by noise.", "Hund's coupling, the double counting and the use of a U on anions were chosen here to suit measured gaps, masses and heat capacities, perhaps including this crystal's."]}, "structure": {"cell": {"a": 14.902, "b": 12.882, "c": 9.946, "beta": 100.61}, "sites": [["K", "4a", 0, 0.0674, 0], ["K", "4a", 0.1174, 0.417, 0.7547], ["K", "4a", 0.2431, 0.0751, 0.6626], ["Ta", "4a", 0.1988, 0.2286, 0.2728], ["Ta", "4a", 0.3832, 0.2921, 0.0878], ["As", "4a", 0.4604, 0.1495, 0.8173], ["Se", "4a", 0.0372, 0.1703, 0.6742], ["Se", "4a", 0.087, 0.3117, 0.0724], ["Se", "4a", 0.1174, 0.3497, 0.4268], ["Se", "4a", 0.1271, 0.076, 0.3299], ["Se", "4a", 0.2031, 0.2019, 0.0127], ["Se", "4a", 0.2986, 0.4656, 0.0264], ["Se", "4a", 0.3078, 0.4062, 0.2521], ["Se", "4a", 0.332, 0.248, 0.4838], ["Se", "4a", 0.3683, 0.1554, 0.2945], ["Se", "4a", 0.3915, 0.3159, 0.8284], ["Se", "4a", 0.395, 0.0922, 0.0123]], "relaxed_in": "r²SCAN+rVV10", "starting_structure": "a measured one from the Crystallography Open Database"}, "values": {"paramagnet's_state_by_DMFT_(insulator_semimetal_bad_metal_damped_metal_or_Fermi_liquid)": "insulator", "paramagnet's_gap_by_DMFT_in_eV": 2.1, "magnetic_ions'_share_of_the_states_at_the_poorer_edge_of_the_gap_by_DMFT_taken_as_0_if_there_is_no_gap_or_a_wide_band_sets_it_in_%": 0, "mass_enhancement_by_DMFT": null, "electronic_heat_capacity_coefficient_γ_by_DMFT_per_formula_unit_in_mJ/(mol_K²)": null, "paramagnet's_largest_lasting_local_moment_along_one_axis_by_DMFT_in_μB": 0.0, "largest_instantaneous_local_moment_along_one_axis_by_DMFT_in_μB": 1.58}, "notes_on_the_results": {"notes": ["DFT+DMFT of the paramagnet at 600 K, by w2dynamics and TRIQS on Quantum ESPRESSO's r²SCAN bands without spin (with a GGA's pseudopotentials). A fixed U, from linear response in other compounds, acts on the p shells: 2 eV on As and 3 eV on Se. The d shells have U from linear response in PBEsol and J at 70% of the free atom's: 2.6 and 0.45 eV for Ta1; 2.6 and 0.45 eV for Ta2. Spin–orbit coupling is left out, though in Ta it can decide the state. The double counting is fixed at the bands' own d counts, which holds the shells near those, in place of the density's feedback.", "The paramagnet is an insulator, with a gap of 2.1 eV, where the bands have a gap of 2.1 eV. In their nearest 0.5 eV, the main bodies of states are 2% Ta1 d and 3% Ta2 d on the filled side and 20% Ta1 d and 20% Ta2 d on the empty one.", "Ta1's d shell holds 3.33 electrons with its share of the bonds (3.37 in the bands), and that number fluctuates by ±1.17. Electrons in each orbital: 0.58; 0.59; 0.70; 0.73; 0.73.", "Ta1's moment is 1.58 μB at any instant, as a root mean square along one axis, and 0.00 μB of that lasts rather than being screened. Its d states peak at about −2.7, +1.7 and +3.5 eV from the middle of the gap.", "Ta2's d shell holds 3.30 electrons with its share of the bonds (3.35 in the bands), and that number fluctuates by ±1.17. Electrons in each orbital, lowest level first: 0.56; 0.61; 0.64; 0.72; 0.77.", "Ta2's moment is 1.58 μB at any instant, as a root mean square along one axis, and 0.04 μB of that lasts rather than being screened. Its d states peak at about −2.7, +1.9 and +3.6 eV from the middle of the gap. Peaks that lie over 1 eV away are rough, and may merge. A broad band may give none, though it holds many states. The gap is found from a self-energy that is continued from imaginary frequencies, so gaps that differ by under about 0.4 eV may differ only by noise."]}, "run_times": {"this_calculation": ["Quantum ESPRESSO, DFPT@PBEsol linear-response Hubbard U with its ground state (34 atoms, 2 perturbed atoms, coarse k- and q-meshes): 37 min on 16 vCPUs (AMD EPYC)."]}}